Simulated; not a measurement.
{"formula": "Sn5Se4", "space_group": "P2_1/c", "property": "surface energy and band edges", "of": {"face": "(1 0 -1)", "terminations": ["Se, with Sn at 0.64 Å, Sn at 0.79 Å and Sn at 1.91 Å beneath it as cut", "Se, with Sn at 0.79 Å and Sn at 1.91 Å beneath it as cut"]}, "method": {"name": "r²SCAN+rVV10 on a slab, with HSE06 for the band edges that are marked so", "program": "dft", "known_error": "In our tests on ten faces, ionisation energies were on average 0.4 eV off in HSE06 and 0.8 in r²SCAN, and up to 1.1 and 1.7 too low (MgO), and seven faces' affinities 0.3 and 0.4 eV off on average, and up to 0.9 and 1.2; the surface energy is untested."}, "notes": ["The cut isn't flat, but goes round some atoms.", "The slab's two sides differ, so its energy and stress are their means, and any pair of numbers is in the order of the terminations.", "The slab is bare and stoichiometric. A learned potential (PET-OMat) chose its cut and starting positions, from which r²SCAN+rVV10 relaxed it, with its middle held. A reconstruction may have been missed.", "The values leave out spin–orbit coupling."], "caution": "The crystal's structure or ground state is in some doubt; see the notes after the results.", "values": {"mean_surface_energy_J_per_m2": 0.42, "ionisation_energy_eV": [4.78, 5.18], "electron_affinity_eV": [4.58, 4.99], "ionisation_energy_hse06_eV": [4.81, 5.23], "electron_affinity_hse06_eV": [4.46, 4.88], "mean_tensile_surface_stress_averaged_over_directions_N_per_m": 0.4, "outer_atoms_move_out_from_slab_middle_A": [{"Se": 0.07}, {"Se": 0.01}]}, "structure": {"cell": {"a": 7.654, "b": 5.778, "c": 12.435, "beta": 109.32}, "sites": [["Sn", "2a", 0, 0, 0], ["Sn", "4e", 0.1825, 0.173, 0.7028], ["Sn", "4e", 0.3553, 0.7354, 1.0292], ["Se", "4e", 0.0967, 0.1333, 0.372], ["Se", "4e", 0.4298, 0.6148, 0.343]], "relaxed_in": "r²SCAN+rVV10", "starting_structure": "a calculated one from the Open Quantum Materials Database", "slab": {"atoms": 54, "thickness_A": 22.0, "surface_cell": {"a": 5.78, "b": 12.26, "gamma": 90.0}}}, "ground_state": {"method": "r²SCAN+rVV10", "program": "dft", "energy_above_hull_meV_per_atom": 97, "magnetic_order": "none"}, "notes_on_the_results": {"notes": ["The cut breaks 4.2 Sn–Se (2.88 to 2.89 Å) and 2.8 Sn–Sn (3.03 to 3.09 Å) bonds per nm², besides 5.6 Sn–Se (3.43 Å) contacts, for the two new faces together.", "The remaining notes are on the crystal's structure and ground state.", "The crystal's relaxation moved far from the starting structure.", "In r²SCAN+rVV10, a gap as narrow as this crystal's is often half the real one, or less."]}, "run_times": {"this_property": ["The learned potential PET-OMat, first guess at the structure, which DFT may not use (18 atoms): 8 s on 4 vCPUs (AMD EPYC).", "The learned potential PET-OMat, screening and relaxations of candidate slabs, 3 runs (at most 128 atoms): from 95 s (1 face) to 11 min (16 faces) on 16 vCPUs, summing to 15 min.", "r²SCAN+rVV10 relaxation in a fixed cell (36 atoms, 8 k-points, cell with vacuum, 11 steps): 3.1 min on 4 vCPUs (AMD EPYC 9R45).", "r²SCAN+rVV10 relaxation in a fixed cell, 6 runs (cell with vacuum): from 34 s (18 atoms, 12 k-points, 7 steps) to 3.1 min (54 atoms, 8 k-points, 8 steps) on 16 vCPUs, summing to 12 min.", "r²SCAN+rVV10 single point, 4 runs: from 23 s (18 atoms, 75 k-points) to 44 s (36 atoms, 15 k-points, cell with vacuum) on 4 vCPUs, summing to 2.1 min.", "r²SCAN+rVV10 single point, 9 runs: from 11 s (18 atoms, 60 k-points) to 2.6 min (54 atoms, 15 k-points, cell with vacuum) on 16 vCPUs, summing to 7.0 min.", "r²SCAN+rVV10 single point with band energies, 4 runs: from 10 s (18 atoms, 36 k-points, bands at 1 k-point) to 5.9 min (54 atoms, 15 k-points, bands at 22 k-points, cell with vacuum) on 16 vCPUs, summing to 8.2 min.", "HSE06 single point with band energies (18 atoms, 36 k-points, bands at 5 k-points): 62 s on 32 vCPUs (Intel Xeon).", "HSE06 single point with band energies, 2 runs (18 atoms, 36 k-points): 44 s (bands at 14 k-points) and 74 s (bands at 15 k-points) on 32 vCPUs.", "HSE06 single point, 2 runs (cell with vacuum): 55 s (18 atoms, 9 k-points) and 3.9 min (36 atoms, 6 k-points) on 16 vCPUs (Intel Xeon).", "Together these used 15 vCPU-hours.", "These runs were for 4 cuts of its faces together."]}}